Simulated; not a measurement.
{"material": "amorphous Fe₆₉B₁₈Nb₇Ge₆", "nominal_atomic_percent": {"B": 18.0, "Fe": 69.0, "Ge": 6.0, "Nb": 7.0}, "how_its_cells_were_made": "The learned potential PET-OMat-S 1.0 cooled 4 melts of about 100 atoms (starting temperature 2400 to 2600 K) at 66 to 71 K/ps, with its pressure corrected to DFT's, to 45% of their starting temperature, and then to 300 K in a few ps. VASP, in r²SCAN at one k-point, with collinear spin from a ferromagnetic start, then relaxed each glass's atoms and volume at 0 K. So fast a quench leaves more disorder than a real glass has, and the composition may really crystallise or unmix.", "cell": "Number 1 of 4. One cell's values scatter about the glass's.", "atoms_in_the_cell": {"B": 17, "Fe": 67, "Ge": 6, "Nb": 7}, "structure": {"method": "A learned potential's quench, relaxed in r²SCAN by VASP.", "cubic_cell_side_angstrom": 10.33, "positions_angstrom": {"B": [[0.1, 1.67, 5.09], [5.32, 0.18, 8.63], [8.87, 3.07, 1.36], [9.84, 2.79, 8.69], [3.06, 5.06, 8.3], [7.19, 1.46, 6.36], [3.85, 1.82, 0.73], [4.5, 3.73, 5.92], [5.72, 3.65, 9.4], [0.69, 8.71, 1.3], [0.32, 6.03, 10.22], [1.54, 7.38, 0.45], [2.2, 1.39, 0.33], [7.97, 7.49, 9.27], [1.29, 1.66, 6.3], [2.38, 8.94, 4.39], [8.93, 6.22, 2.74]], "Fe": [[7.31, 6.81, 7.08], [4.47, 5.96, 2.12], [6.47, 0.0, 2.1], [4.3, 9.78, 4.23], [6.33, 3.17, 5.24], [3.44, 0.07, 1.7], [1.98, 6.89, 8.67], [1.49, 3.39, 4.72], [5.18, 2.15, 7.58], [6.83, 6.47, 2.8], [0.66, 9.71, 5.62], [1.3, 9.63, 8.0], [7.47, 9.46, 6.2], [0.06, 3.43, 6.77], [1.13, 5.51, 6.53], [3.49, 3.22, 9.39], [5.1, 4.57, 7.61], [8.21, 1.99, 9.98], [7.2, 0.55, 8.24], [8.6, 6.34, 0.65], [9.41, 6.09, 8.32], [4.69, 5.41, 9.95], [3.75, 7.58, 0.13], [3.8, 8.98, 8.36], [2.9, 0.51, 6.67], [1.34, 7.2, 4.65], [6.4, 0.86, 4.53], [3.87, 7.21, 4.2], [0.93, 0.43, 1.69], [2.08, 9.45, 10.24], [5.23, 10.23, 6.57], [5.07, 9.63, 0.12], [4.68, 3.62, 1.16], [2.75, 3.23, 7.0], [10.16, 2.49, 3.02], [10.32, 4.61, 1.75], [3.49, 0.88, 9.07], [10.08, 8.01, 9.86], [0.41, 6.86, 2.21], [2.54, 8.06, 2.32], [2.2, 5.42, 3.28], [5.89, 5.6, 5.22], [6.6, 8.65, 4.12], [4.77, 1.78, 2.78], [0.41, 2.51, 0.38], [1.1, 4.34, 8.84], [10.3, 5.12, 4.2], [2.8, 8.17, 6.36], [7.31, 2.22, 2.56], [6.31, 7.27, 0.41], [4.23, 1.79, 5.26], [7.02, 4.15, 0.73], [8.86, 8.8, 7.92], [6.22, 8.48, 8.49], [1.34, 1.76, 8.56], [3.75, 3.81, 4.02], [4.44, 6.75, 8.05], [7.72, 9.58, 10.19], [6.93, 5.6, 9.11], [9.19, 4.31, 9.91], [8.61, 2.69, 5.04], [8.28, 4.34, 3.19], [2.32, 2.83, 2.01], [5.82, 1.68, 10.21], [3.4, 5.59, 5.96], [8.96, 0.83, 1.54], [0.54, 9.1, 3.31]], "Ge": [[9.98, 0.15, 9.67], [5.9, 4.21, 3.08], [8.51, 5.03, 5.89], [0.36, 7.7, 6.92], [5.04, 8.35, 2.25], [5.33, 7.87, 6.08]], "Nb": [[9.02, 7.48, 4.74], [7.67, 3.37, 7.81], [9.44, 1.03, 7.1], [2.06, 0.92, 3.96], [2.34, 5.17, 0.66], [8.8, 0.22, 4.1], [8.55, 8.5, 2.06]]}}, "density": {"method": "The volume that VASP's r²SCAN gave after the learned potential's quench.", "known_error": "Against 31 measured amorphous metals it was 3% high on average, and its root-mean-square error in a change was 9%.", "g_per_cm3": 7.55}}